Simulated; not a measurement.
{"formula": "Ti3W(PO4)6", "space_group": "R3", "property": "point defect", "of": {"defect": "F on O's site", "site": ["O", "9b", 0.0159, 0.8235, 0.0522]}, "method": {"name": "HSE06 supercell at one k-point, with the atoms held where r²SCAN left them after a search in PBEsol, and corrected for its size", "program": "VASP 6.6.1, with our DFT code for the band gap and the permittivities, and pydefect 0.10.1 for the correction"}, "notes": ["Only the nearest neighbours are listed, so longer bonds may be left out.", "In such a compound of Ti and W, HSE06's gap may be too wide as well as too narrow, and the levels' depths err with it.", "The remaining notes are on the crystal's structure and ground state.", "The gap in r²SCAN is typically 20 to 30% too narrow, by our tests."], "caution": "Some of these results are doubtful; see the notes after them.", "values": {"host_band_gap_eV": 3.93, "stable_charges": [1, 0], "further_charges_may_be_stable": true, "transition_levels": [{"charges": "+1/0", "above_valence_band_eV": 3.04, "below_conduction_band_eV": 0.89}]}, "structure": {"cell": {"a": 8.517, "c": 21.923}, "sites": [["Ti", "3a", 0, 0, 0], ["Ti", "3a", 0, 0, 0.2187], ["Ti", "3a", 0, 0, 0.5019], ["W", "3a", 0, 0, 0.7184], ["P", "9b", 0.0005, 0.7229, 0.1106], ["P", "9b", 0.0009, 0.2849, 0.6078], ["O", "9b", 0.0159, 0.8235, 0.0522], ["O", "9b", 0.0147, 0.8263, 0.7671], ["O", "9b", 0.0477, 0.2029, 0.5546], ["O", "9b", 0.0569, 0.2095, 0.267], ["O", "9b", 0.1528, 0.4776, 0.6178], ["O", "9b", 0.1607, 0.478, 0.3336], ["O", "9b", 0.1711, 0.7119, 0.1207], ["O", "9b", 0.1809, 0.7215, 0.8319]], "relaxed_in": "r²SCAN", "starting_structure": "a calculated one from the Materials Project"}, "ground_state": {"method": "r²SCAN", "program": "our DFT code", "energy_above_hull_meV_per_atom": 2, "magnetic_order": "none"}, "notes_on_the_results": {"notes": ["Charges from +1 to −1 were calculated, in a supercell of 102 atoms whose images lie 8.8 Å apart. There, at one mean-value k-point, away from Γ, VASP relaxed eleven defect structures with PBEsol, and then, with r²SCAN, the best at each charge that the defect held. A relaxation stops, often at its first step in the second functional, once it is predicted to gain under 4 meV more in the first or 8 meV in the second, and that gain is counted. One that runs out of steps may have up to 50 meV left. The size correction (after Kumagai and Oba) uses a static permittivity of 12.8 to 13.5 by axis. Of three sites it is on the one that is lowest at a charge of +1, by 0.03 and 0.11 eV in PBEsol. Its other charges were started only there, and on another site its levels may differ. Of the eight sites that O has, only three were calculated.", "VASP then ran HSE06 on two of the defect's structures and on the perfect cell, with the atoms held. Those are the states that were stable in r²SCAN or might become so, and the hybrid hasn't tested any other charge. The valence-band top is the perfect cell's highest level, moved by r²SCAN's step from its k-point to the true top, and the gap of 3.9 eV is HSE06's by our DFT code. These values leave out spin–orbit coupling, which narrows the ground state's gap by 0.09 eV.", "As the Fermi level rises through the gap, the defect's charge goes from +1 to 0. (+1/0) lies 3.04 eV above the valence-band top and 0.89 eV below the conduction-band bottom. No negative state was found to be stable in the gap (but no starting structure put a second electron into the first one's distortion).", "Counting from the valence-band top, the study from r²SCAN's energies, in the same gap, has (+1/0) at 2.83 eV. That study's energy at a charge of 0 isn't plain r²SCAN's, whose self-interaction tends to spread a carrier. The trapped electron's energy is taken from its orbital, as calculated in the same structure without that carrier.", "At a charge of +1, it has 1 P at 1.59 Å and 1 Ti at 2.27 Å, where O had 1 P at 1.51 Å and 1 Ti at 1.95 Å. At a charge of 0, with one unpaired electron and 86% of the atoms' spin on one W, it has 1 P at 1.60 Å and 1 Ti at 2.27 Å, where O had 1 P at 1.51 Å and 1 Ti at 1.95 Å.", "With self-interaction taken out, the study in r²SCAN traps an electron 1.11 eV from the conduction-band bottom, at a charge of 0. Methods can differ by half an eV or more on such a carrier, even on one structure.", "At a charge of −1 the extra electrons spread widely from each of the search's usual starting structures that settled in PBEsol, whose conduction band lies too low. A DX centre isn't ruled out."], "on_the_method": {"known_error": "Twenty donors' levels were 0.13 eV from measured ones on average, but the eight deeper than 0.1 eV were 0.3 off and the worst 1.2."}}, "run_times": {"this_property": ["Our DFT code, r²SCAN single point (34 atoms, 3×3×3 k-mesh): 19 s on 4 vCPUs (AMD EPYC).", "Our DFT code, HSE06 single point with band energies (34 atoms, 3×3×3 k-mesh, bands at 3 k-points): 3.2 min on 16 vCPUs (AMD EPYC).", "Our DFT code, r²SCAN single point with band energies (34 atoms, 50 k-points, bands at 4 k-points): 11 s on 16 vCPUs (AMD EPYC).", "Our DFT code, r²SCAN DFPT Γ-point phonons, permittivity and Born charges with their ground state (34 atoms, 50 k-points, further k-points of its own for the field's response): 2.6 min on 16 vCPUs (AMD EPYC).", "pydefect, finite-size charge corrections, 15 runs: 1 to 6 s each on 4 vCPUs, summing to 42 s.", "Its runs, timed or not, include those on the perfect crystal, and the semilocal search for the defect's structures."]}}